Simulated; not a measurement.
{"formula": "La2Ti2O7", "space_group": "Cmc2_1", "property": "spin–orbit splittings at the band edges", "method": {"name": "r²SCAN with spin–orbit coupling", "program": "dft", "known_error": "In our tests on 11 semiconductors with no atom heavier than tellurium, r²SCAN's split-off energies were typically 5% under the measured ones (in Carrier and Wei, arXiv:cond-mat/0403409), while its gaps are usually too narrow, and its spin splittings have had only one test against measurement (Sakano et al., arXiv:1205.3005)."}, "notes": ["The bands, and so the gap, were made self-consistent with spin–orbit coupling, with no atom moved.", "Coordinates of k are in the reciprocal axes of the conventional cell.", "The remaining notes are on the crystal's structure and ground state.", "A real form can lie above another if it is made at high pressure or temperature. DFT can also misrank two forms, as r²SCAN puts rutile above anatase, and hcp Co above bcc.", "In a wide-gap oxide of Ti, V, Nb, Ta, Mo or W, the gap in r²SCAN is typically 0 to 15% below the measured edge of absorption, by our tests."], "caution": "The crystal's structure or ground state is in some doubt; see the notes after the results.", "values": {"r²SCAN_gap_without_the_coupling_eV": 3.29, "r²SCAN_gap_with_the_coupling_eV": 3.29, "valence_top_at": "near k = (0.5, 0, 0.34)", "conduction_bottom_at": "Γ", "valence_spin_splitting_meV": 3, "conduction_spin_splitting_meV": 0, "conduction_spin_splitting_coefficient_α_eV_Å": "under 0.05"}, "measured": ["Measured on La2Ti2O7 (monoclinic perovskite, P21): band gap 3.8 eV.", "Measured on La2Ti2O7 (P21): optical gap 4.0 eV."], "structure": {"cell": {"a": 3.907, "b": 25.594, "c": 5.584}, "sites": [["La", "4a", 0, 0.0524, 0], ["La", "4a", 0, 0.2021, 0.4176], ["Ti", "4a", 0, 0.337, 0.4587], ["Ti", "4a", 0, 0.4391, 0.9979], ["O", "4a", 0, 0.0497, 0.5283], ["O", "4a", 0, 0.1535, 1.0007], ["O", "4a", 0, 0.2805, 0.6738], ["O", "4a", 0, 0.2977, 0.194], ["O", "4a", 0, 0.3829, 0.8102], ["O", "4a", 0, 0.4077, 0.3177], ["O", "4a", 0, 0.4889, 0.7384]], "relaxed_in": "r²SCAN", "starting_structure": "a calculated one from the Materials Project"}, "ground_state": {"method": "r²SCAN", "program": "dft", "energy_above_hull_meV_per_atom": 6, "magnetic_order": "none"}, "notes_on_the_results": {"notes": ["Without the coupling, neither edge is a threefold level that lies clear of the other bands, so no split-off energy is given.", "Spins at the valence edge: the band's two branches lie 2.6 meV apart. The edge is a valley away from the k-points at which time reversal makes them meet, so it has no Rashba coefficient.", "Spins at the conduction edge: the band's two branches lie within 1 meV of each other. Near Γ they have no splitting that is linear in k, or one with a coefficient under 0.05 eV Å.", "The remaining notes are on the crystal's structure and ground state.", "The crystal lies 6 meV per atom above another structure of this formula, a measured one (COD 1001022) in space group P2_1."]}, "run_times": {"this_property": ["r²SCAN+SOC single point with band energies (22 atoms, 40 k-points, with a search for the band edges): 11 min on 16 vCPUs (AMD EPYC)."]}}